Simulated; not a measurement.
{"formula": "SrRh2Sn", "space_group": "P6_3/mmc", "property": "optical response and colour of a metal", "method": {"name": "r²SCAN", "program": "dft", "known_error": "In our tests on 21 metals, its reflectance near 633 nm missed the measured one by 4 percentage points in the median, but by 19 to 28 in copper, TiN and AuAl₂, and in an earlier test by 38 in VN."}, "notes": ["The spectrum is that of independent particles, without local fields or spin–orbit coupling. The free electrons' damping isn't calculated, but taken as 0.1 eV. The transitions between bands are smeared by 0.1 eV, and their lifetimes, which would smooth peaks and dips, are left out.", "A reflectance is a flat surface's at normal incidence, and the colour is that of its mirror reflection in daylight. They and ε are means over polarisations. The film is free-standing and has that mean ε, and the sunlight is AM1.5G. The sphere is far smaller than the wavelength, and a value for a range is a mean over photon energy. The dip is the lowest clear local minimum from 390 to 750 nm, and its place is only rough.", "The lowest plasmon is taken as the first energy at which ε₁ rises through zero with an ε₂ under 2, or under 5 if that zero is sharp. The strongest peak of energy loss can lie far higher. Over 8 eV ε₁ often grazes zero, so the plasmon can be many eV wide, and another zero could have counted. Its energy hasn't been tested against measurement."], "values": {"unscreened_plasma_energy_of_free_electrons_eV": 3.74, "least_unscreened_plasma_energy_over_polarisations_eV": 2.99, "polarisation_of_plasmon_and_onset": "across c", "lowest_plasmon_eV": 11.69, "interband_onset_eV": null, "reflectance_percent": {"450 nm": 50, "550 nm": 45, "633 nm": 51, "650 nm": 52}, "permittivity_at_633_nm": {"ε1": -3.3, "ε2": 11}, "dip_in_reflectance": {"wavelength_nm": 520, "reflectance_percent": 41}, "interband_ε2": {"0.5 eV": 25, "0.75 eV": 63, "1 eV": 42, "1.25 eV": 24, "1.5 eV": 16, "2 eV": 10, "3 eV": 10, "5 eV": 2.9}, "plasmonic_quality_−ε1/ε2_at_633_nm": 0.31, "colour_CIELAB": {"L*": 73, "a*": 8, "b*": -4, "C*": 9}, "sunlight_absorbed_by_an_opaque_piece_percent": 45, "daylight_through_a_10_nm_film_percent": 40, "width_of_hyperbolic_range_eV": 0.0, "absorption_of_a_small_sphere_in_water_um2_per_um3": {"400 to 700 nm": 19, "700 to 1350 nm": 6.4}, "mean_interband_ε2_from_800_to_2500_nm": 36}, "structure": {"cell": {"a": 4.501, "c": 10.441}, "sites": [["Sr", "2c", "1/3", "2/3", 0.25], ["Rh", "4f", "1/3", "2/3", 0.5492], ["Sn", "2a", 0, 0, 0]], "relaxed_in": "r²SCAN", "starting_structure": "a calculated one from the Alexandria database"}, "ground_state": {"method": "r²SCAN", "program": "dft", "energy_above_hull_meV_per_atom": 70, "magnetic_order": "none"}, "notes_on_the_results": {"notes": ["The free electrons' plasma energy is 3.74 eV (4.1 across c and 3.0 along c). The plasmon is given for light polarised across c, where the crystal conducts best. That polarisation's ε₁ first rises through zero at 0.49 eV, but with an ε₂ of 46 that is too damped to count as a plasmon. The lowest zero that is sharp, or has little loss, is the plasmon at 11.69 eV.", "Up to 8 eV, the mean ε₂ of the transitions between bands has local peaks of 65 at 0.8 eV and 14 at 2.7 eV. For light polarised across c, the ε₂ of the transitions between bands is already over 1 at 0.3 eV, the lowest energy that is looked at, so no onset is given. A clear window, in which it stays under 1 just above the plasmon, is looked for only where the plasmon lies under 5 eV.", "At 633 nm, by axis, ε is −7.9 + 13i across c and 5.9 + 7.0i along c. Depending on the polarisation, it reflects 62% across c and 30% along c, a contrast of 32 points.", "Between 0.5 and 5 eV, a small sphere of it in water absorbs with its most prominent peak at 4.68 eV, where its cross-section for each volume is 111 μm² per μm³ and ε is −2.2 + 3.2i for the polarisation that absorbs most. The sphere's plasmon needs ε₁ near −3.5 and a small ε₂.", "From 2.57 eV to 5.42 eV, ε₁ is negative for one polarisation and positive for another, and that is the widest of several such stretches. But to count as hyperbolic it has to be larger in size than ε₂ in both, and no such range is 0.05 eV wide. Within that stretch it comes nearest at 4.28 eV, where ε is −2.7 + 5.0i across c and 2.3 + 5.2i along c."]}, "run_times": {"this_property": ["r²SCAN single point with independent-particle optics (8 atoms, 500 k-points, 142 bands, k·p interpolation between the k-points): 86 s on 4 vCPUs (AMD EPYC)."]}}